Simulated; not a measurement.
{"material": "amorphous SiO₂/largely crystalline HfO₂ with an oxide layer of 50% Ba and 50% V", "family": "dipole layers between amorphous silica and largely crystalline hafnia", "design": {"dopant": "Ba", "codopant": "V", "share": 50}, "added_cations_1e14_per_cm2": {"Ba": 3.63, "V": 3.63}, "method": "Learned potentials made this structure. NEP89 quenched the two films, and PET-MAD relaxed them, and then, with every mass set to 25 u, melted the middle of the stack at 5000 K, held it at 3200 K for 4.5 ps, cooled it to 1400 K in 9 ps and then to 100 K, and relaxed it. r²SCAN at 500 eV (PAW, Γ point, dipole correction) then relaxed it for up to 12 steps, towards 0.12 eV/Å. Atoms tagged 0 stayed where the potentials put them, and those tagged 2 moved as one body. The undoped stacks' and crystalline oxides' values were calculated beforehand in the DFT code, with the same PAW files. A threshold shift is the vacuum step of a blank, which is the same stack with a layer of HfO₂, less this stack's.", "check_against_measurements": "This method missed its check: for six elements, differences between mean shifts were 0.32 V off, where 0.25 was allowed and predicting no change gives 0.44. That supports a large change's direction, and not its size. The other quantities are unchecked. No measured shift was compared for Ba. No measured shift was compared for V.", "limits": "There is no silicon channel, gate metal or fixed charge, and the layer was put at the interface by hand. The potentials have no explicit long-range electrostatics. PET-MAD's energies favour large dipoles more than r²SCAN's do, so it probably exaggerates differences between layers. The slab's free faces can set its gap. The melt's height is fixed by an assumed volume for each oxide, which the added thickness mostly repeats.", "note": "This is one small glass. Its step scatters from glass to glass by 0.6 to 1.2 V, depending on the layer, so only the mean of many is a prediction. A state's shares are as the DFT code divides it among the atoms, and another division would give other shares.", "zero_of_the_shifts": "The blank only adds HfO₂ to HfO₂, which should shift nothing, yet its vacuum step lies 0.26 ± 0.05 V from that of the stack with no layer, for an unknown cause. So the zero of these shifts is unsure by about that much, and those from the blank were mostly more negative than the measured ones.", "threshold_shift_of_all_cells_V": {"mean": -0.621, "standard_error": 0.083, "cells": 127, "mean_from_the_stack_with_no_layer": -0.362}, "r2SCAN": {"vacuum_step_hafnia_less_silica_eV": -0.743, "slab_gap_eV": 1.587, "highest_filled_state_shares": {"O": 0.91, "Si": 0.03, "Hf": 0.0, "V": 0.0, "Ba": 0.05}, "lowest_empty_state_shares": {"O": 0.25, "Si": 0.02, "Hf": 0.0, "V": 0.73, "Ba": 0.0}, "threshold_shift_V": 0.009, "largest_force_left_eV_per_angstrom": 0.874, "dopants": {"Ba": {"effective_coordination_number": 5.35, "oxygen_bond_angstrom": 2.694, "share_of_its_oxygens_on_Si": 0.41, "share_of_its_oxygens_on_Hf": 0.36}, "V": {"effective_coordination_number": 3.79, "oxygen_bond_angstrom": 1.715, "share_of_its_oxygens_on_Si": 0.27, "share_of_its_oxygens_on_Hf": 0.33}}, "Si_O_Si_bridges": 45, "oxygens_on_one_Si": 7, "O_O_bonds": 0}, "structure_from_the_learned_potentials": {"cell_angstrom": [10.5, 10.5, 30.0], "elements": "O O Si O O O O O O O Si O O O Si Si O O Si Si O O Si Si O O Si O Si Si O Si Si Si Si Si O Si Si O Si O Si O O O O O Si O O O O O O Si O O O O O O O Si O O Si O O O O O O Hf Hf Hf O O O Hf O O O O O Hf O O O Hf Hf Hf O O O Hf O O O O O Hf O O O O O O O Hf O O O O Hf O Hf O O Hf Hf O O O Hf O O O O O Hf O Hf Hf Hf Hf O Hf O O O Hf O Hf V O O O O O Ba O O O O O O Ba O V Ba O Ba O V V", "tags": "1010001011010010111101101000001110001111111110101111000010000010000101112211222121112211111212222121121221212212111112122111222222211112111222211111111111111111111111", "positions_angstrom": [[8.663, 8.935, 10.065], [10.096, 2.97, 6.136], [1.202, 1.554, 10.988], [10.276, 7.886, 8.26], [8.275, 9.634, 7.616], [0.673, 5.413, 7.378], [8.036, 3.776, 10.476], [6.567, 9.819, 5.471], [1.148, 6.342, 9.814], [1.11, 1.027, 12.48], [7.968, 6.648, 6.485], [4.701, 8.872, 11.881], [10.433, 0.871, 7.681], [6.603, 4.826, 8.478], [4.65, 3.813, 12.23], [10.237, 1.318, 6.126], [6.709, 1.487, 18.637], [10.301, 4.863, 16.222], [8.41, 10.363, 10.873], [2.213, 5.384, 10.984], [8.426, 7.992, 5.63], [2.752, 2.042, 10.866], [4.596, 1.112, 13.89], [3.906, 7.888, 8.036], [3.184, 6.737, 11.321], [9.047, 0.356, 5.502], [1.273, 0.52, 8.512], [5.052, 3.951, 6.656], [8.095, 9.594, 6.004], [8.754, 8.41, 8.568], [5.4, 3.801, 10.764], [3.439, 8.302, 11.085], [2.969, 2.854, 9.464], [2.573, 0.771, 5.972], [4.541, 2.48, 7.107], [5.128, 10.182, 6.137], [2.201, 9.094, 11.858], [1.916, 10.233, 12.998], [9.754, 9.281, 13.49], [4.292, 7.398, 17.223], [6.651, 4.634, 10.156], [5.797, 10.496, 13.651], [6.076, 9.412, 12.464], [2.704, 4.416, 9.689], [0.962, 5.299, 12.015], [2.347, 10.496, 7.408], [1.228, 7.075, 16.689], [4.578, 6.407, 7.887], [9.184, 2.781, 9.873], [0.036, 2.662, 10.768], [6.763, 5.953, 11.138], [8.608, 1.221, 9.977], [7.896, 7.128, 8.055], [5.435, 1.147, 6.818], [3.135, 2.264, 6.311], [9.962, 4.317, 7.099], [6.874, 8.061, 12.907], [4.354, 2.448, 8.713], [2.32, 7.533, 7.797], [6.473, 6.124, 6.128], [8.878, 5.3, 6.375], [1.109, 0.936, 5.291], [3.842, 8.565, 9.524], [0.96, 6.769, 8.272], [9.624, 3.639, 8.545], [4.681, 8.892, 7.022], [5.628, 5.337, 7.279], [1.761, 2.125, 8.65], [3.78, 10.468, 5.213], [9.385, 10.165, 12.145], [0.803, 9.681, 14.086], [0.983, 0.163, 10.038], [5.85, 5.621, 22.777], [7.105, 2.119, 24.358], [5.094, 1.7, 17.252], [5.984, 2.143, 20.58], [8.574, 5.623, 22.964], [5.851, 2.12, 22.776], [5.813, 0.37, 24.733], [3.885, 7.381, 19.254], [5.812, 7.376, 24.733], [3.47, 0.446, 17.583], [2.193, 4.616, 17.603], [4.716, 0.302, 21.181], [0.558, 3.872, 24.725], [9.69, 7.372, 23.251], [10.095, 9.137, 18.99], [7.384, 7.154, 20.828], [7.801, 6.39, 18.075], [3.504, 0.128, 19.548], [8.456, 0.436, 19.215], [7.108, 9.118, 24.358], [7.131, 3.776, 20.384], [3.326, 2.122, 22.972], [5.854, 9.116, 22.775], [9.688, 3.871, 23.25], [0.559, 0.371, 24.726], [10.27, 7.348, 21.044], [8.575, 9.12, 22.964], [5.963, 6.659, 14.978], [4.829, 3.602, 17.445], [4.438, 7.374, 23.263], [3.798, 8.269, 14.812], [8.255, 7.37, 24.781], [3.0, 3.872, 24.785], [4.777, 7.422, 21.114], [5.812, 3.874, 24.733], [1.808, 3.576, 20.116], [8.253, 3.872, 24.777], [1.85, 9.12, 24.358], [9.97, 3.908, 21.167], [0.558, 7.371, 24.726], [7.217, 0.484, 20.89], [3.231, 0.25, 13.71], [6.196, 5.457, 20.718], [4.933, 9.166, 19.213], [0.415, 2.173, 20.558], [0.601, 5.616, 22.769], [4.539, 1.705, 15.349], [1.852, 5.619, 24.357], [7.107, 5.622, 24.358], [1.777, 0.592, 20.455], [6.18, 9.303, 16.171], [2.566, 6.001, 19.933], [9.689, 0.372, 23.252], [3.323, 9.124, 22.972], [2.999, 0.372, 24.787], [3.324, 5.623, 22.971], [0.598, 2.119, 22.77], [8.255, 0.37, 24.78], [4.439, 0.372, 23.264], [9.833, 0.306, 21.1], [8.759, 7.419, 19.327], [0.682, 9.268, 20.626], [6.246, 9.098, 20.729], [4.44, 3.874, 23.261], [2.348, 8.793, 19.496], [3.592, 4.118, 19.08], [4.643, 3.946, 21.108], [0.6, 9.117, 22.77], [8.571, 2.121, 22.964], [1.852, 2.121, 24.357], [2.998, 7.372, 24.786], [0.792, 5.399, 20.651], [0.775, 5.57, 17.338], [10.371, 5.863, 18.901], [9.874, 1.831, 18.947], [7.987, 5.633, 13.594], [8.673, 9.851, 14.573], [8.617, 10.328, 17.157], [7.307, 4.676, 16.511], [4.249, 2.099, 19.367], [4.77, 2.311, 12.82], [3.194, 4.436, 12.155], [7.598, 9.072, 19.235], [5.017, 5.64, 19.112], [9.922, 7.732, 13.292], [1.737, 6.397, 14.073], [5.514, 4.832, 13.198], [7.567, 10.363, 15.864], [1.235, 9.643, 16.838], [6.874, 10.266, 11.333], [9.437, 6.38, 11.26], [6.992, 1.426, 15.96], [5.053, 7.912, 15.79], [6.587, 6.236, 13.127]]}, "structure_after_r2SCAN": {"cell_angstrom": [10.5, 10.5, 30.0], "elements": "O O Si O O O O O O O Si O O O Si Si O O Si Si O O Si Si O O Si O Si Si O Si Si Si Si Si O Si Si O Si O Si O O O O O Si O O O O O O Si O O O O O O O Si O O Si O O O O O O Hf Hf Hf O O O Hf O O O O O Hf O O O Hf Hf Hf O O O Hf O O O O O Hf O O O O O O O Hf O O O O Hf O Hf O O Hf Hf O O O Hf O O O O O Hf O Hf Hf Hf Hf O Hf O O O Hf O Hf V O O O O O Ba O O O O O O Ba O V Ba O Ba O V V", "tags": "1010001011010010111101101000001110001111111110101111000010000010000101112211222121112211111212222121121221212212111112122111222222211112111222211111111111111111111111", "positions_angstrom": [[8.705, 8.911, 10.065], [10.096, 2.97, 6.136], [1.251, 1.523, 11.03], [10.276, 7.886, 8.26], [8.275, 9.634, 7.616], [0.673, 5.413, 7.378], [8.063, 3.732, 10.46], [6.567, 9.819, 5.471], [1.182, 6.318, 9.793], [1.242, 1.043, 12.545], [7.968, 6.648, 6.485], [4.947, 8.529, 11.882], [10.433, 0.871, 7.681], [6.603, 4.826, 8.478], [4.739, 3.8, 12.312], [10.237, 1.318, 6.126], [7.504, 0.81, 18.761], [11.812, 4.471, 16.155], [8.5, 10.335, 10.883], [2.245, 5.343, 10.979], [8.426, 7.992, 5.63], [2.797, 2.023, 10.867], [4.813, 1.034, 14.014], [3.906, 7.888, 8.036], [3.112, 6.748, 11.335], [9.047, 0.356, 5.502], [1.273, 0.52, 8.512], [5.052, 3.951, 6.656], [8.095, 9.594, 6.004], [8.754, 8.41, 8.568], [5.468, 3.728, 10.829], [3.579, 8.26, 11.102], [2.978, 2.837, 9.472], [2.573, 0.771, 5.972], [4.541, 2.48, 7.107], [5.128, 10.182, 6.137], [2.522, 9.272, 11.851], [2.113, 10.289, 13.058], [9.986, 9.171, 13.41], [5.145, 6.986, 17.292], [6.669, 4.58, 10.151], [5.848, 10.34, 13.586], [6.239, 9.298, 12.417], [2.756, 4.405, 9.688], [0.974, 5.142, 11.95], [2.347, 10.496, 7.408], [1.936, 6.964, 16.785], [4.578, 6.407, 7.887], [9.228, 2.752, 9.877], [0.071, 2.618, 10.787], [6.802, 5.926, 11.085], [8.683, 1.186, 9.975], [7.896, 7.128, 8.055], [5.435, 1.147, 6.818], [3.135, 2.264, 6.311], [9.962, 4.317, 7.099], [7.196, 8.031, 12.772], [4.354, 2.448, 8.713], [2.32, 7.533, 7.797], [6.473, 6.124, 6.128], [8.878, 5.3, 6.375], [1.109, 0.936, 5.291], [3.912, 8.548, 9.53], [0.96, 6.769, 8.272], [9.624, 3.639, 8.545], [4.681, 8.892, 7.022], [5.628, 5.337, 7.279], [1.764, 2.125, 8.653], [3.78, 10.468, 5.213], [9.519, 10.124, 12.132], [0.998, 9.595, 14.046], [1.02, 0.153, 10.048], [6.798, 4.956, 22.902], [8.053, 1.454, 24.483], [5.838, 1.139, 17.374], [6.881, 1.461, 20.7], [9.521, 4.958, 23.088], [6.798, 1.455, 22.901], [6.761, -0.295, 24.858], [4.664, 6.694, 19.408], [6.759, 6.711, 24.857], [4.262, -0.129, 17.757], [3.475, 4.898, 17.923], [5.628, -0.377, 21.301], [1.506, 3.207, 24.85], [10.637, 6.706, 23.376], [10.924, 8.576, 19.07], [8.3, 6.442, 20.771], [8.822, 5.937, 17.821], [4.37, -0.541, 19.701], [9.308, -0.217, 19.31], [8.055, 8.453, 24.483], [8.014, 3.116, 20.569], [4.273, 1.457, 23.097], [6.801, 8.452, 22.9], [10.635, 3.206, 23.375], [1.507, -0.294, 24.85], [11.131, 6.711, 21.148], [9.523, 8.456, 23.089], [6.177, 6.852, 14.82], [5.511, 3.029, 17.661], [5.385, 6.709, 23.388], [4.03, 8.401, 15.326], [9.202, 6.705, 24.906], [3.947, 3.207, 24.91], [5.699, 6.755, 21.236], [6.759, 3.209, 24.858], [2.603, 2.94, 19.98], [9.2, 3.206, 24.902], [2.798, 8.455, 24.483], [10.904, 3.246, 21.283], [1.505, 6.706, 24.85], [8.118, -0.175, 21.007], [3.34, 0.331, 13.912], [7.1, 4.815, 20.866], [5.75, 8.46, 19.362], [1.305, 1.512, 20.637], [1.549, 4.95, 22.894], [5.07, 1.434, 15.506], [2.799, 4.954, 24.482], [8.054, 4.956, 24.483], [2.653, -0.064, 20.589], [6.66, 9.265, 16.378], [3.512, 5.343, 20.447], [10.636, -0.293, 23.377], [4.27, 8.459, 23.097], [3.946, -0.293, 24.912], [4.271, 4.958, 23.096], [1.546, 1.454, 22.895], [9.202, -0.295, 24.905], [5.387, -0.293, 23.388], [10.714, -0.325, 21.226], [9.642, 6.802, 19.255], [1.511, 8.622, 20.735], [7.114, 8.423, 20.823], [5.387, 3.209, 23.386], [3.19, 8.121, 19.688], [4.48, 3.508, 19.366], [5.524, 3.314, 21.22], [1.548, 8.452, 22.895], [9.519, 1.456, 23.089], [2.8, 1.456, 24.482], [3.945, 6.707, 24.91], [1.635, 4.804, 20.747], [1.874, 5.393, 17.409], [11.355, 5.389, 18.944], [10.839, 1.073, 19.001], [8.119, 5.584, 13.454], [8.912, 9.607, 14.551], [9.396, 9.883, 17.175], [7.055, 4.842, 16.605], [5.111, 1.446, 19.554], [4.859, 2.334, 13.016], [3.284, 4.432, 12.166], [8.423, 8.446, 19.288], [5.952, 5.07, 19.213], [10.186, 7.637, 13.135], [1.753, 6.119, 14.101], [5.599, 4.879, 13.219], [8.175, 10.108, 16.034], [1.868, 9.577, 16.896], [6.955, 10.258, 11.317], [9.49, 6.3, 11.155], [7.678, 1.185, 16.114], [5.441, 7.926, 15.938], [6.734, 6.246, 13.031]]}, "run_times": ["melt and quench of 2 cells with the learned potential PET-MAD, 64 runs (166 atoms): 2,913 to 5,235 s each on 4 vCPUs (AMD EPYC, Intel Xeon).", "r²SCAN relaxation, 128 runs (166 atoms): 122 to 1,188 s each on 16 vCPUs (AMD EPYC, Intel Xeon).", "HSE06 single point, 4 runs (166 atoms): 581 to 1,053 s each on 16 vCPUs (AMD EPYC)."]}